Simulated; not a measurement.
{"formula": "Sr6CdHf(BO3)6", "space_group": "R-3", "property": "dielectric response", "method": {"name": "r²SCAN perturbation theory, at 0 K", "program": "dft", "known_error": "In our tests against measurements, in r²SCAN, electronic permittivities under 5, in transition metals' compounds, were typically 10% off (4 crystals), and static ones under 20 were 4% off (85, mostly measured at room temperature)."}, "notes": ["The indices and the reflectance, at normal incidence, hold well below the gap and above the vibrations, and the polarisability is by Clausius and Mossotti's relation. A single permittivity is a mean over directions, and the single index and the reflectance follow from the mean electronic permittivity. The principal indices are listed lowest first, and the birefringence is their spread.", "Tensors have x along a and y in the plane of a and b, and a Born tensor is that of the atom at its site's listed position, with a row for each direction of the field. An element's sites are numbered in the structure's order.", "The listed frequencies are harmonic, at Γ and transverse, with each degenerate set given once. Stability away from Γ wasn't calculated.", "The values leave out spin–orbit coupling.", "The remaining notes are on the crystal's structure and ground state.", "The gap in r²SCAN is typically 20 to 30% too narrow, by our tests."], "structure": {"cell": {"a": 12.229, "c": 9.318}, "sites": [["Sr", "18f", 0.0343, 0.467, 0.3125], ["Cd", "3a", 0, 0, 0], ["Hf", "3b", 0, 0, 0.5], ["B", "18f", 0.0599, 0.1947, 0.2364], ["O", "18f", 0.0092, 0.265, 0.1883], ["O", "18f", 0.031, 0.8666, 0.1533], ["O", "18f", 0.0443, 0.1591, 0.3817]], "relaxed_in": "r²SCAN", "starting_structure": "a calculated one from the Materials Cloud three-dimensional crystals database, as copied in the data set Massive Atomic Diversity"}, "values": {"static_permittivity": 11.9, "electronic_permittivity": 3.12, "ionic_permittivity": 8.75, "refractive_index": 1.77, "principal_refractive_indices": [1.753, 1.753, 1.79], "birefringence": 0.036, "reflectance_below_the_gap": 0.077, "electronic_polarisability_Å3_per_formula_unit": 39.7, "static_permittivity_tensor": [[11.9, 0, 0], [0, 11.9, 0], [0, 0, 11.8]], "electronic_permittivity_tensor": [[3.07, 0, 0], [0, 3.07, 0], [0, 0, 3.2]], "born_charges_e": [{"site": "Sr", "mean": 2.5, "tensor": [[2.59, 0.25, 0.11], [0.2, 2.53, 0.05], [0.15, -0.06, 2.39]]}, {"site": "Cd", "mean": 2.37, "tensor": [[2.18, -0.1, 0], [0.1, 2.18, 0], [0, 0, 2.74]]}, {"site": "Hf", "mean": 4.97, "tensor": [[4.89, 0, 0], [0, 4.89, 0], [0, 0, 5.15]]}, {"site": "B", "mean": 2.12, "tensor": [[2.21, -0.81, -0.12], [-0.92, 1.42, -0.73], [-0.33, -0.53, 2.73]]}, {"site": "O1", "mean": -1.89, "tensor": [[-2.14, 0.42, -0.24], [0.59, -1.85, 0.33], [-0.25, 0.25, -1.7]]}, {"site": "O2", "mean": -1.87, "tensor": [[-1.9, -0.15, -0.16], [-0.2, -1.72, -0.21], [-0.3, -0.26, -1.98]]}, {"site": "O3", "mean": -2.09, "tensor": [[-1.49, 0.26, -0.18], [0.27, -2.01, 0.83], [-0.2, 1.01, -2.77]]}], "infrared_active_frequencies_cm-1": [81, 85, 100, 105, 126, 128, 146, 158, 173, 197, 202, 207, 230, 233, 251, 257, 299, 327, 344, 344, 572, 573, 615, 629, 732, 739, 927, 936, 1162, 1201, 1311, 1339], "permittivity_that_each_adds": [0.42, 1.02, 0.14, 0.38, 0.83, 0.13, 0.33, 0.05, 1.82, 0.1, 0.47, 0.72, 0.3, 0.42, 0.08, 0.22, 0.03, 0.08, 0.31, 0.28, 0.0, 0.03, 0.0, 0.02, 0.09, 0.0, 0.03, 0.01, 0.23, 0.04, 0.17, 0.0], "other_optical_frequencies_cm-1": [91, 97, 98, 129, 139, 148, 153, 175, 182, 199, 235, 237, 255, 265, 285, 339, 368, 378, 573, 577, 628, 640, 750, 755, 942, 963, 1168, 1281, 1322, 1327], "highest_polar_longitudinal_frequency_cm-1": 1372}, "ground_state": {"method": "r²SCAN", "program": "dft", "energy_above_hull_meV_per_atom": 0, "magnetic_order": "none"}, "notes_on_the_results": {"notes": ["Of the 8.75 that the ions add to the mean permittivity, 1.82 comes from the vibration at 173 cm⁻¹ (kinetic energy 68% O and 17% Sr), 1.02 from that at 85 cm⁻¹ (78% Sr) and 0.83 from that at 126 cm⁻¹ (47% Sr, 26% Hf and 16% O). The lowest vibration that adds 0.1 or more is at 81 cm⁻¹ (76% Sr and 14% O), and adds 0.42. The polar vibrations' mean frequency, weighted by what each adds and taken over inverse squares, is 140 cm⁻¹.", "The lowest optical vibration's kinetic energy is 76% Sr and 14% O, and the highest one's 73% B and 27% O.", "The structure's symmetry forbids piezoelectricity."]}, "run_times": {"this_property": ["r²SCAN DFPT Γ-point phonons, permittivity and Born charges with their ground state (32 atoms, 3×3×3 k-mesh, further k-points of its own for the field's response): 61 s on 16 vCPUs (AMD EPYC)."]}}